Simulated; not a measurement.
{"material": "A free film of monoclinic (P2₁/c) Hf0.5Zr0.5O2 with (111) faces, 6 layers of cations thick, at its crystal's own lattice, bare, doped with 1 × (1 Ti for Hf) in the cell", "series": ["A free film of Hf0.5Zr0.5O2, 6 layers of cations thick, with 4 in each, at its crystal's own lattice, doped with 1 × (1 Ti for Hf) in the cell. What changes is the phase and its face.", "A free film of a compound in the phase monoclinic (P2₁/c) with (111) faces, 6 layers of cations thick, at its crystal's own lattice, bare, doped with 1 × (1 Ti for the host's cation) in the cell. What changes is the compound.", "A free film of monoclinic (P2₁/c) Hf0.5Zr0.5O2 with (111) faces, 6 layers of cations thick, at its crystal's own lattice, bare, doped with 1 × (a dopant's neutral group) in the cell. What changes is the dopant."], "method": "Plane-wave PAW DFT in VASP 6.6.1, with static nuclei and a 600 eV cutoff, on a neutral periodic film of Zr12Hf11TiO48 with 14 Å of vacuum and a dipole correction. It was cut from the crystal's r²SCAN+rVV10 structure (indexed on a cell of 5.107, 5.209 and 5.268 Å at 90.0°, 99.2° and 90.0°), with a face of 7.295 × 7.409 Å at 115.0°. Hf and Zr fill alternate planes, which cross the film. Energies are on a 1×2 k-mesh that is shifted off Γ. Levels are on a 2×2 one with Γ, which can miss a band's edge, and so are HSE06's energies, as differences from r²SCAN+rVV10's. One-shot HSE06 is HSE06's energy and levels on r²SCAN+rVV10's orbitals, without self-consistency. There is no vibrational energy, substrate or electrode. The cell has 24 cation sites, 4 in each layer, so the dopants aren't dilute. At each depth the learned potential PET-MAD, with an electrostatic term of ours, searched their sites and surroundings, from the undoped film's r²SCAN+rVV10 structure. The dopants stay in the named layers of cations, or for an anion beside them, and anything that only balances their charge may lie about a layer further. The middle is only 2 layers under a face's, so it isn't the bulk. It is both central layers, which dopants may share, so the sign of the vacuum's step there can depend on which the search took. A dopant may also take a Zr's place, and that Zr then takes a nearby Hf's in its layer. r²SCAN+rVV10 relaxed the lowest few, with every atom free and steps from PET-MAD, and the other functionals' values are single points on the lowest that keeps the phase, or failing that the lowest. For the solution energy the undoped film takes up 1 cation of rutile TiO2 and gives off 1 cation of monoclinic HfO2. By our own mark, a doped film keeps its phase if the bonds of the half of its cations that lie furthest from the dopants are, as vectors, within 0.16 Å of the undoped film's on average.", "known_errors": ["r²SCAN+rVV10's segregation energies, against 4 estimated from annealed surfaces (Y in ZrO2 and Al2O3, Ca in MgO and Mg in Al2O3): 143% off on average (our mark is 50%), and 3 are too large in size; 4 of 4 have the right sign. This missed our marks. Their trends across dopants, and the solution energies, are unchecked.", "The crystals' ionisation energies in HSE06, one-shot or self-consistent, against 9 from photoemission on oxides and GaN: 7% off on average (our mark is 10%), and 3 are too large in size; the changes between them are 71% off (mark 50%), and 24 of 27 go the right way. This missed our marks.", "A search with twice the effort, from another seed, found a lower form, by over 0.05 eV a cell, in 3 of 35 of the dopants' depths that keep their phase. The largest gain was 1.05 eV a cell, or 70% of their mean solution energy.", "In PBEsol, Quantum ESPRESSO's energies for each area differ from VASP's by 1.1% on average, in 82 of our bare films.", "On average over the 306 of our bare Hf0.5Zr0.5O2 films that had both, one-shot HSE06 differs from self-consistent HSE06 by 0.2% in the energy for each area, +0.05 eV (+0.6%) in the ionisation energy and +0.13 eV (+2.4%) in the gap.", "A dopant's own empty level may be further off. One-shot gaps are wider than self-consistent ones by 10% in TiO2, 32% in CeO2, and within 5% of them in our other compounds that had both.", "A doped film often has several nearly tied forms, and which is lowest can change the vacuum's step by 1 eV, or as much as its whole size."], "thickness_at_the_crystal's_density_nm": 1.69, "segregation_energy_eV_per_Ti": {"about": "The film's energy with the dopants there, over that with them in its middle.", "in the top layer": {"r²SCAN+rVV10": -0.352, "r²SCAN": -0.36, "PBEsol": -0.388, "LDA": -0.376, "one-shot HSE06": -0.44, "methods_agree_on_the_sign": "yes"}, "in the second layer": {"r²SCAN+rVV10": -0.158, "r²SCAN": -0.165, "PBEsol": -0.142, "LDA": -0.148, "one-shot HSE06": -0.188, "methods_agree_on_the_sign": "yes"}}, "about_the_edges": "Against the vacuum beside each face. The film's own edges are its last filled and first empty levels, wherever in the film they lie.", "the_undoped_film's_own_edges_eV": {"r²SCAN+rVV10": {"top": {"ionisation_energy": 7.12, "electron_affinity": 2.91}, "bottom": {"ionisation_energy": 7.14, "electron_affinity": 2.93}, "gap": 4.21}, "one-shot HSE06": {"top": {"ionisation_energy": 7.87, "electron_affinity": 2.46}, "bottom": {"ionisation_energy": 7.89, "electron_affinity": 2.48}, "gap": 5.41}}, "about_the_sites": "Coordinations are Hoppe's effective ones, with their weighted bond lengths, and charges are Bader's.", "with_the_dopants": {"in the top layer": {"search": "PET-MAD relaxed 177 starts, of which 0 left the phase, and r²SCAN+rVV10 relaxed 3. Of PET-MAD's starts, 3 came from the forms that like dopants or hosts take. The others ended +0.03 and +0.03 eV from this one.", "r²SCAN+rVV10_change_in_the_bonds_far_from_them_A": 0.01, "that_change_in_each_layer_from_the_top_A": [0.2, 0.06, 0.02, 0.01, 0.01, 0.0], "solution_energy_eV_per_Ti": {"r²SCAN+rVV10": -0.038, "r²SCAN": -0.033, "PBEsol": -0.126, "LDA": -0.11, "one-shot HSE06": -0.053, "methods_agree_on_the_sign": "yes"}, "change_from_the_undoped_film_in_the_top's_vacuum_over_the_bottom's_eV": {"r²SCAN+rVV10": 0.25, "r²SCAN": 0.25, "PBEsol": 0.23, "LDA": 0.23}, "the_film's_own_edges_eV": {"r²SCAN+rVV10": {"top": {"ionisation_energy": 7.42, "electron_affinity": 3.69}, "bottom": {"ionisation_energy": 7.18, "electron_affinity": 3.45}, "gap": 3.73}, "one-shot HSE06": {"top": {"ionisation_energy": 8.16, "electron_affinity": 2.74}, "bottom": {"ionisation_energy": 7.93, "electron_affinity": 2.51}, "gap": 5.42}}, "r²SCAN+rVV10_sites": [{"what": "Ti", "depth_under_the_top_layer_A": 0.06, "coordination": 3.8, "bond_A": 1.859, "bader_charge_e": 2.25}]}, "in the second layer": {"search": "PET-MAD relaxed 177 starts, of which 0 left the phase, and r²SCAN+rVV10 relaxed 3. Of PET-MAD's starts, 3 came from the forms that like dopants or hosts take. The others ended +0.01 and +0.28 eV from this one.", "r²SCAN+rVV10_change_in_the_bonds_far_from_them_A": 0.01, "that_change_in_each_layer_from_the_top_A": [0.06, 0.09, 0.04, 0.01, 0.0, 0.0], "solution_energy_eV_per_Ti": {"r²SCAN+rVV10": 0.156, "r²SCAN": 0.162, "PBEsol": 0.121, "LDA": 0.118, "one-shot HSE06": 0.199, "methods_agree_on_the_sign": "yes"}, "change_from_the_undoped_film_in_the_top's_vacuum_over_the_bottom's_eV": {"r²SCAN+rVV10": 0.13, "r²SCAN": 0.13, "PBEsol": 0.12, "LDA": 0.12}, "the_film's_own_edges_eV": {"r²SCAN+rVV10": {"top": {"ionisation_energy": 7.11, "electron_affinity": 3.82}, "bottom": {"ionisation_energy": 7.0, "electron_affinity": 3.7}, "gap": 3.3}, "one-shot HSE06": {"top": {"ionisation_energy": 7.86, "electron_affinity": 2.86}, "bottom": {"ionisation_energy": 7.74, "electron_affinity": 2.75}, "gap": 5.0}}, "r²SCAN+rVV10_sites": [{"what": "Ti", "depth_under_the_top_layer_A": 3.05, "coordination": 5.5, "bond_A": 1.982, "bader_charge_e": 2.34}]}, "in the middle": {"search": "PET-MAD relaxed 178 starts, of which 0 left the phase, and r²SCAN+rVV10 relaxed 3. Of PET-MAD's starts, 4 came from the forms that like dopants or hosts take. The others ended +0.05 and +0.09 eV from this one.", "r²SCAN+rVV10_change_in_the_bonds_far_from_them_A": 0.01, "that_change_in_each_layer_from_the_top_A": [0.01, 0.04, 0.07, 0.03, 0.01, 0.0], "solution_energy_eV_per_Ti": {"r²SCAN+rVV10": 0.314, "r²SCAN": 0.327, "PBEsol": 0.263, "LDA": 0.266, "one-shot HSE06": 0.387, "methods_agree_on_the_sign": "yes"}, "change_from_the_undoped_film_in_the_top's_vacuum_over_the_bottom's_eV": {"r²SCAN+rVV10": -0.21, "r²SCAN": -0.21, "PBEsol": -0.2, "LDA": -0.19}, "the_film's_own_edges_eV": {"r²SCAN+rVV10": {"top": {"ionisation_energy": 6.95, "electron_affinity": 3.74}, "bottom": {"ionisation_energy": 7.18, "electron_affinity": 3.97}, "gap": 3.21}, "one-shot HSE06": {"top": {"ionisation_energy": 7.7, "electron_affinity": 2.78}, "bottom": {"ionisation_energy": 7.93, "electron_affinity": 3.0}, "gap": 4.93}}, "r²SCAN+rVV10_sites": [{"what": "Ti", "depth_under_the_top_layer_A": 5.39, "coordination": 5.8, "bond_A": 2.007, "bader_charge_e": 2.34}]}}, "r²SCAN+rVV10_structure_with_the_dopants_in_the_top_layer": {"cell_A": [[7.295, 0.0, 0.0], [-3.13, 6.715, 0.0], [0.0, 0.0, 30.3]], "fractional_positions": {"O": "0.9726 0.5960 0.7695; 0.6042 0.6919 0.7585; 0.6150 0.1749 0.7578; 0.1833 0.3458 0.7556; 0.8302 0.0231 0.7156; 0.2200 0.8884 0.7142; 0.7511 0.5009 0.7004; 0.3898 0.6193 0.6923; 0.3431 0.2623 0.6796; 0.9851 0.3544 0.6705; 0.5405 0.0061 0.6644; 0.9377 0.8394 0.6571; 0.1752 0.6824 0.6222; 0.5716 0.5150 0.6154; 0.1209 0.1639 0.6104; 0.7868 0.2717 0.6001; 0.6908 0.9016 0.5874; 0.3504 0.0131 0.5789; 0.8977 0.6635 0.5688; 0.2942 0.5015 0.5634; 0.5375 0.3364 0.5293; 0.9352 0.1670 0.5228; 0.4843 0.8236 0.5167; 0.1497 0.9319 0.5070; 0.0536 0.5595 0.4936; 0.7124 0.6680 0.4846; 0.2618 0.3203 0.4764; 0.6610 0.1609 0.4708; 0.9022 0.9938 0.4364; 0.2997 0.8291 0.4305; 0.8471 0.4803 0.4225; 0.5078 0.5884 0.4139; 0.4207 0.2219 0.3999; 0.0763 0.3267 0.3912; 0.6237 0.9731 0.3837; 0.0247 0.8177 0.3777; 0.2596 0.6544 0.3430; 0.6628 0.4993 0.3364; 0.2116 0.1394 0.3298; 0.8599 0.2398 0.3224; 0.8026 0.8806 0.3062; 0.4431 0.9853 0.3012; 0.9812 0.6110 0.2848; 0.3783 0.4779 0.2841; 0.6074 0.3072 0.2481; 0.0312 0.1758 0.2413; 0.5839 0.7982 0.2399; 0.2349 0.9032 0.2304", "Hf": "0.9005 0.3420 0.7376; 0.2594 0.9926 0.6480; 0.8266 0.0593 0.6432; 0.6195 0.6468 0.5518; 0.1849 0.7214 0.5496; 0.9833 0.3034 0.4588; 0.5482 0.3769 0.4562; 0.3471 0.9634 0.3669; 0.9095 0.0321 0.3632; 0.6967 0.6073 0.2732; 0.2923 0.7194 0.2710", "Zr": "0.9056 0.7718 0.7301; 0.5083 0.9044 0.7297; 0.2841 0.4606 0.6354; 0.8495 0.5304 0.6336; 0.6503 0.1175 0.5446; 0.2143 0.1884 0.5415; 0.0134 0.7736 0.4509; 0.5785 0.8469 0.4486; 0.3718 0.4340 0.3576; 0.9405 0.5049 0.3537; 0.7556 0.0941 0.2637; 0.2917 0.1537 0.2616", "Ti": "0.4218 0.4386 0.7299"}}, "run_times": ["a crystal's r²SCAN+rVV10 relaxation in VASP, with steps from PET-MAD, 2 runs (12 atoms): 255 to 473 s each on 16 vCPUs (AMD EPYC).", "a search of the faces with the learned potential PET-MAD, 2 runs (72 atoms): 347 to 479 s each on 16 vCPUs (AMD EPYC, Intel Xeon).", "a film's r²SCAN+rVV10 relaxation in VASP, with steps from PET-MAD, 10 runs (72 atoms): 765 to 2,683 s each on 16 vCPUs (AMD EPYC, Intel Xeon).", "a search of the dopants' sites with the learned potential PET-MAD, 6 runs (72 atoms): 105 to 180 s each on 32 vCPUs (AMD EPYC, Intel Xeon).", "a search of the dopants' sites with the learned potential PET-MAD, 4 runs (72 atoms): 31 to 91 s each on 8 vCPUs (AMD EPYC, Intel Xeon).", "a film's single points in VASP, in r²SCAN+rVV10, r²SCAN, PBEsol and the LDA, with Bader's charges by critic2, 4 runs (72 atoms): 1,607 to 1,982 s each on 16 vCPUs (AMD EPYC, Intel Xeon).", "a film's one-shot HSE06 single point in VASP, after one in r²SCAN+rVV10, 4 runs (72 atoms): 1,103 to 1,914 s each on 32 vCPUs (AMD EPYC).", "a crystal's single points in VASP, in r²SCAN+rVV10, r²SCAN, PBEsol and the LDA, with Bader's charges by critic2, 2 runs (6 to 12 atoms): 170 to 268 s each on 8 vCPUs (AMD EPYC).", "a crystal's one-shot HSE06 single point in VASP, after one in r²SCAN+rVV10, 3 runs (6 to 12 atoms): 135 to 264 s each on 8 vCPUs (AMD EPYC).", "a crystal's r²SCAN+rVV10 relaxation in VASP, with steps from PET-MAD (6 atoms): 218 s on 8 vCPUs (AMD EPYC).", "a crystal's single points in VASP, in r²SCAN+rVV10, r²SCAN, PBEsol and the LDA, with Bader's charges by critic2 (12 atoms): 176 s on 16 vCPUs (AMD EPYC)."]}